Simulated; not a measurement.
{"formula": "SiTeSe", "space_group": "C2/m", "property": "optical response and colour of a metal", "method": {"name": "r²SCAN+rVV10", "program": "dft", "known_error": "In our tests on 21 metals, its reflectance near 633 nm missed the measured one by 4 percentage points in the median, but by 19 to 28 in copper, TiN and AuAl₂, and in an earlier test by 38 in VN."}, "notes": ["The spectrum is that of independent particles, without local fields or spin–orbit coupling. The free electrons' damping isn't calculated, but taken as 0.1 eV. The transitions between bands are smeared by 0.1 eV, and their lifetimes, which would smooth peaks and dips, are left out.", "The lowest plasmon is taken as the first energy at which ε₁ rises through zero with an ε₂ under 2, or under 5 if that zero is sharp. The strongest peak of energy loss can lie far higher."], "caution": "Some of these results are doubtful; see the notes after them.", "values": {"unscreened_plasma_energy_of_free_electrons_eV": 3.79, "least_unscreened_plasma_energy_over_polarisations_eV": 0.41, "polarisation_of_plasmon_and_onset": "in the direction in which the crystal conducts best", "lowest_plasmon_eV": 2.47, "interband_onset_eV": null, "width_of_clear_window_above_plasmon_eV": 0.0, "reflectance_percent": {"450 nm": 19, "550 nm": 30, "633 nm": 41, "650 nm": 41}, "permittivity_at_633_nm": {"ε1": 2.2, "ε2": 3.0}, "dip_in_reflectance": {"wavelength_nm": 470, "reflectance_percent": 19}, "interband_ε2": {"0.5 eV": 1.1, "0.75 eV": 0.68, "1 eV": 0.63, "1.25 eV": 1.6, "1.5 eV": 4.0, "2 eV": 2.4, "3 eV": 2.7, "5 eV": 9.1}, "colour_CIELAB": {"L*": 62, "a*": 9, "b*": 18, "C*": 20}, "sunlight_absorbed_by_an_opaque_piece_percent": 61, "daylight_through_a_10_nm_film_percent": 72, "width_of_hyperbolic_range_eV": 1.97, "absorption_of_a_small_sphere_in_water_um2_per_um3": {"400 to 700 nm": 18, "700 to 1350 nm": 4.1}, "mean_interband_ε2_from_800_to_2500_nm": 1.5}, "structure": {"cell": {"a": 15.074, "b": 3.353, "c": 7.93, "beta": 118.08}, "sites": [["Si", "4i", 0.0335, 0, 0.1666], ["Te", "4i", 0.1045, 0, 0.742], ["Se", "4i", 0.3527, 0, 0.7021]], "relaxed_in": "r²SCAN+rVV10", "starting_structure": "a calculated one from the Alexandria database"}, "ground_state": {"method": "r²SCAN+rVV10", "program": "dft", "energy_above_hull_meV_per_atom": 111, "magnetic_order": "none"}, "notes_on_the_results": {"notes": ["A reflectance is a flat surface's at normal incidence, and the colour is that of its mirror reflection in daylight. They and ε are means over polarisations. The film is free-standing, and the sunlight is AM1.5G. The sphere is far smaller than the wavelength, and a value for a range is a mean over photon energy. The dip is the lowest clear local minimum from 390 to 750 nm, and its place is only rough.", "The crystal is so anisotropic that the film is calculated from the whole tensor of ε, and not from its mean. The film's value is the daylight that passes through flat grains which are much wider than the wavelength, averaged over all their orientations, for unpolarised light that falls face on. A single crystal 10 nm thick would pass 56 to 79%, depending on its orientation. A film whose grains are far smaller than its thickness would pass 72%, by Bruggeman's effective medium. We haven't tested either model of the grains against a measured film, and grains of a size between them can give a value outside both.", "The free electrons' plasma energy is 3.79 eV (6.4 along b, 1.5 at 55° from c and 0.4 at 27° from a). The plasmon is given for light polarised in the direction in which the crystal conducts best. With the transitions between bands, the lowest plasmon lies at 2.47 eV, where that polarisation's ε₁ rises through zero and ε₂, with the free electrons' part, is 1.5.", "Up to 8 eV, the mean ε₂ of the transitions between bands has local peaks of 4.1 at 1.5 eV, 4.9 at 3.4 eV and 10 at 5.4 eV. For light polarised in the direction in which the crystal conducts best, the ε₂ of the transitions between bands is already over 1 at 0.3 eV, the lowest energy that is looked at, so no onset is given. It is over 1 at the plasmon, so no clear window, in which it would stay under 1, opens there.", "At 633 nm, by axis, ε is −4.6 + 2.5i along b, 2.3 + 6.0i at 40° from c and 8.8 + 0.64i at 12° from a. Depending on the polarisation, the reflectance runs from 25 to 70%, a contrast of 45 points.", "Between 0.5 and 5 eV, a small sphere of it in water absorbs with its most prominent peak at 2.09 eV, where its cross-section for each volume is 44 μm² per μm³ and ε is −3.3 + 1.9i for the polarisation that absorbs most. The sphere's plasmon needs ε₁ near −3.5 and a small ε₂.", "From 0.3 eV, the lowest energy that is looked at, to 2.27 eV the crystal is hyperbolic: ε₁ is negative for one polarisation and positive for another, and in both larger in size than ε₂. The loss matters least at 1.16 eV, where ε is −24 + 3.7i along b and 8.2 + 0.27i along a. Its upper end is set by the negative ε₁, and just beyond it ε is −1.5 + 1.5i along b.", "Local fields would change ε most for light polarised perpendicular to its chains. Its free electrons move almost only along one direction. Such a metal often opens a gap by a Peierls distortion, which needs a larger cell or less symmetry than the relaxation allows."]}, "run_times": {"this_property": ["r²SCAN+rVV10 single point with independent-particle optics (6 atoms, 400 k-points, 49 empty bands): 2.9 min on 16 vCPUs (AMD EPYC)."]}}